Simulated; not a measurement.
{"formula": "Cs4Ga2S5", "space_group": "P-1", "property": "relaxed structure and formation energy", "method": {"name": "r²SCAN+rVV10", "program": "dft"}, "notes": ["The hull is built from a list of measured and predicted phases of these elements, in the same method. Most of those were relaxed by a learned potential and then loosely by DFT, which in a few left the potential's cell as it was.", "A label such as Cs1 counts that element's sites, in the structure's order.", "The formation energy is relative to bcc Cs, α-Ga and orthorhombic S₈.", "The gap in r²SCAN+rVV10 is typically 20 to 30% too narrow, by our tests."], "values": {"formation_energy_eV_per_atom": -1.334, "energy_above_hull_meV_per_atom": 0, "cohesive_energy_eV_per_atom": 3.57, "band_gap_eV": 3.32, "gap_is_direct": true, "least_direct_gap_eV": 3.32, "density_g_per_cm3": 3.91, "volume_Å3_per_atom": 32.07, "magnetic_order": "none", "dimensions_of_bonding": 3, "is_polar": false, "nearest_neighbours_Å": {"Ga–S": 2.23, "Cs–S": 3.26}, "neighbours": {"Cs1": "7 S at 3.26 to 4.09 Å, 1 Cs at 3.87 Å and 3 Ga (1 at 4.09, 1 at 4.11 and 1 at 4.22 Å) [1 more S at 4.84 Å]", "Cs2": "8 S at 3.40 to 4.02 Å and 2 Ga at 3.81 and 3.87 Å", "Cs3": "5 S at 3.43 to 3.58 Å", "Cs4": "8 S at 3.35 to 4.10 Å and 2 Ga at 3.97 and 4.04 Å [1 more S at 4.80 Å]", "Ga1 and Ga2": "4 S at 2.23 to 2.40 Å [GaS₄ tetrahedron, angles 93 to 118°]", "S1 and S4": "2 Ga at 2.26 to 2.40 Å (84 to 85° apart) and 6 Cs at 3.45 to 4.10 Å", "S2 and S5": "1 Ga at 2.23 Å and 6 Cs at 3.26 to 3.69 Å", "S3": "2 Ga at 2.30 and 2.32 Å (84° apart) and 4 Cs at 3.49 to 3.61 Å"}, "shortest_distances_of_other_pairs_Å": {"Ga–Ga": 3.08, "Cs–Cs": 3.71}, "lowest_mixture_of_other_formulas": [{"formula": "Cs3GaS3", "space_group": "P2_1/c", "share_of_atoms": 0.636, "formation_energy_eV_per_atom": -1.364, "structure_is_by_analogy": true}, {"formula": "CsGaS2", "space_group": "C2/c", "share_of_atoms": 0.364, "formation_energy_eV_per_atom": -1.284, "structure_is_from": "OQMD"}], "energy_above_that_mixture_meV_per_atom": 0}, "structure": {"cell": {"a": 7.558, "b": 9.06, "c": 10.751, "alpha": 76.5, "beta": 86.84, "gamma": 80.36}, "sites": [["Cs", "2i", 0.0472, 0.1104, 0.2481], ["Cs", "2i", 0.213, 0.576, 0.3704], ["Cs", "2i", 0.4211, 0.8221, 0.592], ["Cs", "2i", 0.4116, 0.7914, 0.995], ["Ga", "2i", 0.0945, 0.4126, 0.9019], ["Ga", "2i", 0.2732, 0.2204, 0.7099], ["S", "2i", 0.0968, 0.1637, 0.8982], ["S", "2i", 0.1458, 0.1921, 0.5361], ["S", "2i", 0.1948, 0.4561, 0.0862], ["S", "2i", 0.2617, 0.4827, 0.7218], ["S", "2i", 0.4488, 0.9096, 0.2638]], "relaxed_in": "r²SCAN+rVV10", "before_relaxation": {"source": "a guess, made by putting other elements into another crystal's structure, and relaxing or resizing it with learned potentials", "space_group": "P-1", "cell": {"a": 7.945, "b": 8.906, "c": 10.921, "alpha": 77.22, "beta": 86.13, "gamma": 80.38}, "sites": [["Cs", "2i", 0.0542, 0.107, 0.2503], ["Cs", "2i", 0.1922, 0.5787, 0.3727], ["Cs", "2i", 0.4289, 0.8197, 0.5953], ["Cs", "2i", 0.4347, 0.7877, 0.9907], ["Ga", "2i", 0.0967, 0.4108, 0.903], ["Ga", "2i", 0.2852, 0.2218, 0.7107], ["S", "2i", 0.1276, 0.1539, 0.9011], ["S", "2i", 0.1627, 0.1851, 0.5429], ["S", "2i", 0.1855, 0.4719, 0.0803], ["S", "2i", 0.2457, 0.4923, 0.7217], ["S", "2i", 0.4426, 0.8946, 0.2701]]}}, "notes_on_the_results": {"notes": ["DFT reaches this structure both by itself and after a learned potential has taken the relaxation's first steps. No distortion of lower symmetry was looked for, except any that an order of spins or orbitals brings, so the crystal may be unstable against one.", "Through its 4 S, Ga1 shares edges with 2 Ga. Through its 4 S, Ga2 shares an edge with 1 Ga. That count leaves out Cs.", "Another structure of this formula, one built by analogy with a form of Cs₄In₂S₅, in space group P-1 too but with its atoms arranged differently, lies 6 meV per atom above the crystal.", "No moments survive from a start with parallel spins.", "The band gap is direct, at Γ."], "on_the_method": {"known_error": "On compounds with a large volume per atom in our tests, it missed measured formation enthalpies by 0.06 eV per atom and volumes by 1.7% on average. Its competing phases and elements may have used any of our builds. Put on one zero, their energies agreed within 0.13 meV per atom in nine of ten, but about one magnetic run in fifty ended in another state."}}, "run_times": {"relaxation_and_ground_state": ["The learned potential PET-MAD, first guess at the structure, which DFT may not use (22 atoms): 10 s on 4 vCPUs (AMD EPYC).", "r²SCAN+rVV10 single point, 3 runs (22 atoms): from 17 s (18 k-points, spin-polarised) to 23 s (60 k-points) on 16 vCPUs, summing to 63 s.", "r²SCAN+rVV10 relaxation, 3 runs (22 atoms): from 8 s (12 k-points, 5 steps) to 20 s (18 k-points, 8 steps) on 16 vCPUs, summing to 37 s.", "r²SCAN+rVV10 single point with band energies, 3 runs (22 atoms, 18 k-points): from 10 s (bands at 30 k-points) to 21 s (bands at 94 k-points) on 16 vCPUs (AMD EPYC), summing to 42 s.", "Together these used 39 vCPU-minutes."]}}